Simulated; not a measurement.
{"formula": "BaTiO3", "space_group": "P4mm", "property": "point defect", "of": {"defect": "La on Ba's site"}, "method": {"name": "r²SCAN supercell at one k-point, searched from several starting structures in PBEsol, relaxed in VASP, given its energies by single points in our DFT code, corrected for its size, and set against HSE06's band edges, with VASP's changes of energy in a larger supercell of 130 atoms", "program": "VASP 6.6.1 for the supercells' structures, with our DFT code for their energies, our DFT code for the band edges and the permittivity, and pydefect 0.10.1 for the correction", "known_error": "Twenty donors' levels were 0.15 eV from measured ones on average, but the seven deeper than 0.1 eV were 0.4 off and the worst 1.4; formation energies were 0.5 eV off for Schottky and Frenkel pairs, nearly all in halides, and a like calculation of neutral oxygen vacancies was 0.8 eV off; those tests had no larger supercell. All those tests but the oxygen vacancies' had VASP's energies for the supercells, and not our DFT code's. The cells weren't relaxed again in our DFT code, which would usually change the energies only slightly."}, "notes": ["Only the nearest neighbours are listed, so longer bonds may be left out. In such a compound of Ti, HSE06's gap may be too wide as well as too narrow, and the levels' depths err with it. The edges' error also passes into the formation energies of charged states, and of those with a shallow or localised carrier.", "The remaining notes are on the crystal's structure and ground state.", "The gap in r²SCAN is typically 20 to 30% too narrow, by our tests."], "caution": "Some of these results are doubtful; see the notes after them.", "structure": {"cell": {"a": 3.972, "c": 4.113}, "sites": [["Ba", "1a", 0, 0, 0], ["Ti", "1b", 0.5, 0.5, 0.4819], ["O", "1b", 0.5, 0.5, 0.0391], ["O", "2c", 0.5, 0, 0.5222]], "relaxed_in": "r²SCAN", "starting_structure": "a measured one from the Crystallography Open Database"}, "values": {"host_band_gap_eV": 3.31, "stable_charges": [1, 0], "further_charges_may_be_stable": true, "transition_levels": [{"charges": "+1/0", "above_valence_band_eV": 3.31, "below_conduction_band_eV": 0.0, "kind": "shallow donor"}], "formation_energy_with_fermi_level_at_valence_band_top_eV": {"+1": -3.17, "0": 0.14}, "formation_energy_with_fermi_level_in_mid_gap_eV": -1.51, "growth_for_these_energies": {"favours_the_defect": "most", "chemical_potentials_from_elements_at_0_K_eV": {"La": -2.96, "Ba": -1.86}, "in_equilibrium_with": ["solid Ba₄LaTi₅O₁₅ (structure by analogy)"]}}, "ground_state": {"method": "r²SCAN", "program": "our DFT code", "energy_above_hull_meV_per_atom": 0, "magnetic_order": "none"}, "notes_on_the_results": {"notes": ["By its imaginary polar vibration the perfect crystal would distort at 0 K, and these numbers are for the undistorted form.", "Charges from +1 to −1 were calculated, in a supercell of 60 atoms whose images lie 9.8 Å apart. There, at one mean-value k-point, away from Γ, VASP relaxed twelve defect structures with PBEsol, and then, with r²SCAN, the best at each charge that the defect held. A relaxation stops, often at its first step in the second functional, once it is predicted to gain under 4 meV more in the first or 8 meV in the second, and that gain is counted. One that runs out of steps may have up to 50 meV left. The size correction (after Kumagai and Oba) uses a static permittivity taken as 21 to over 200 by axis. In our DFT code's perturbation theory with r²SCAN a polar vibration is imaginary, at 129i cm⁻¹, so the crystal has no static permittivity of its own, and that vibration is taken as real and very soft.", "Aligned by the mean electrostatic potential, HSE06's valence-band top lies 0.71 eV below r²SCAN's, and its conduction-band bottom 0.42 eV above r²SCAN's, whose gap is 2.18 eV with the supercell's settings. Unless it is said below, a deep level stays put while those edges move, so its depth changes by that edge's shift.", "The formation energies and levels are from single points in our DFT code with r²SCAN, at the same k-point, on the structures that VASP relaxed: the perfect cell's and the defect's at a charge of +1. The elements' energies are our DFT code's too, as the chemical potentials are. The structures, the spins, the orbitals that decide which states count, the band masses and the changes in the larger supercell are VASP's. So are r²SCAN's own gap and band edges above.", "With r²SCAN, VASP also relaxed the states that are stable or nearly so in a larger supercell, of 130 atoms whose images lie 12.6 Å apart, and corrected them likewise. That changed their energies by 0.00 eV at +1. The results include those changes, while the structures and any other state's energy are the first cell's. Counting from the valence-band top, the first cell alone gave (+1/0) shallow, under 0.01 eV from the conduction-band bottom by a hydrogen-like model.", "The level (+1/0) is shallow: no deeper state of its electron was found by a search that began in PBEsol, and a hydrogen-like model with a calculated band mass of 0.67 free-electron masses binds it by under 0.01 eV.", "At a charge of +1, it has 12 O at 2.55 to 3.03 Å, where Ba had 12 O at 2.79 to 2.93 Å.", "Where La has a partly filled d or f shell, its levels are less sure, since r²SCAN misplaces such a shell. At a charge of −1 the extra electrons spread widely from each of the search's usual starting structures that settled in PBEsol, whose conduction band lies too low. So four distorted starting structures were relaxed again at a k-point where that band lies 0.15 eV higher. None gave a settled structure with those electrons localised in the gap. A DX centre isn't ruled out.", "O₂ is taken as no richer than at 1000 K and 1 bar, and all else is at 0 K. With the Fermi level less than 3.17 eV above the valence-band top its energy is below zero, so it would form until it had pushed the Fermi level back.", "Another form of this crystal is 2 meV per atom lower, so this one may be unstable to a distortion that this supercell can't hold."]}, "run_times": {"this_property": ["Our DFT code, r²SCAN single point, 3 runs: from 5 s (5 atoms, 128 k-points) to 34 s (60 atoms, 1 k-point, charged cell) on 4 vCPUs, summing to 54 s.", "Our DFT code, HSE06 single point (5 atoms, 128 k-points): 11 s on 16 vCPUs (AMD EPYC).", "Our DFT code, r²SCAN single point with band energies (5 atoms, 250 k-points, bands at 4 k-points): 5 s on 4 vCPUs (AMD EPYC).", "Our DFT code, r²SCAN DFPT Γ-point phonons, permittivity and Born charges with their ground state (5 atoms, 250 k-points, further k-points of its own for the field's response): 31 s on 4 vCPUs (Intel Xeon).", "pydefect, finite-size charge corrections, 14 runs: 2 to 4 s each on 4 vCPUs (AMD EPYC), summing to 36 s.", "Its runs, timed or not, include those on the perfect crystal, and any on an element, but not those behind its hull of competing phases."]}}